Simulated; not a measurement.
{"formula": "Zr3N4", "space_group": "I-43d", "property": "shifts of the vibrations at Γ with pressure", "method": {"name": "harmonic modes at Γ, from force constants by perturbation theory in r²SCAN, in cells with 2% less and more volume, with the shape and atoms relaxed", "program": "The DFT code, with our own scripts for the modes and their slopes", "known_error": "In our tests on 14 insulators without moments, half of 62 measured slopes, all under 10 cm⁻¹ per GPa, were met within 0.4, and nine in ten within 1.1."}, "notes": ["A Grüneisen parameter is −d ln ν/d ln V, and a slope is that times the frequency over the bulk modulus, both at zero pressure and 0 K.", "In our tests, two codes' Grüneisen parameters differed by up to 0.15 for lines above 170 cm⁻¹, and mostly by up to 0.4 for those from 90 to 150, and none under 90 was compared. For a line near 90 cm⁻¹ that pressure softens fast, they were −5.9 and −4.4.", "Polar modes are taken at their transverse frequencies.", "The remaining notes are on the crystal's structure and ground state.", "The measured crystal that matches it was made under high pressure, and may be only metastable at normal pressure.", "A real form can lie above another if it is made at high pressure or temperature. DFT can also misrank two forms, as r²SCAN puts rutile above anatase, and hcp Co above bcc."], "caution": "The crystal's structure or ground state is in some doubt; see the notes after the results.", "structure": {"cell": {"a": 6.776}, "sites": [["Zr", "12a", 0.375, 0, 0.25], ["N", "16c", 0.0647, 0.0647, 0.0647]], "relaxed_in": "r²SCAN", "starting_structure": "a measured one from the Crystallography Open Database"}, "values": {"highest_mode_slope_cm-1_per_GPa": 1.8, "highest_mode_gruneisen_parameter": 0.53, "least_gruneisen_parameter_of_modes_from_50_cm-1": null, "modes": [{"frequency_cm-1": 127, "symmetry": "T2", "allowed_in": "Raman and infrared", "gruneisen_parameter": 3.4, "slope_cm-1_per_GPa": 2.2, "kinetic_energy_and_motion": "Zr 98%"}, {"frequency_cm-1": 144, "symmetry": "E", "allowed_in": "Raman", "gruneisen_parameter": 5.0, "slope_cm-1_per_GPa": 3.7, "kinetic_energy_and_motion": "Zr 99%"}, {"frequency_cm-1": 188, "symmetry": "T1", "allowed_in": "neither Raman nor infrared", "gruneisen_parameter": 2.45, "slope_cm-1_per_GPa": 2.4, "kinetic_energy_and_motion": "Zr 97%"}, {"frequency_cm-1": 246, "symmetry": "A2", "allowed_in": "neither Raman nor infrared", "gruneisen_parameter": 2.97, "slope_cm-1_per_GPa": 3.8, "kinetic_energy_and_motion": "Zr 99%"}, {"frequency_cm-1": 257, "symmetry": "T2", "allowed_in": "Raman and infrared", "gruneisen_parameter": 4.22, "slope_cm-1_per_GPa": 5.6, "kinetic_energy_and_motion": "N 50%, Zr 50%"}, {"frequency_cm-1": 292, "symmetry": "A1", "allowed_in": "Raman", "gruneisen_parameter": null, "slope_cm-1_per_GPa": null, "kinetic_energy_and_motion": "N 100%; stretches Zr–N"}, {"frequency_cm-1": 302, "symmetry": "T1", "allowed_in": "neither Raman nor infrared", "gruneisen_parameter": 0.86, "slope_cm-1_per_GPa": 1.3, "kinetic_energy_and_motion": "Zr 99%"}, {"frequency_cm-1": 344, "symmetry": "T2", "allowed_in": "Raman and infrared", "gruneisen_parameter": 1.57, "slope_cm-1_per_GPa": 2.8, "kinetic_energy_and_motion": "Zr 53%, N 47%"}, {"frequency_cm-1": 394, "symmetry": "T2", "allowed_in": "Raman and infrared", "gruneisen_parameter": 1.11, "slope_cm-1_per_GPa": 2.2, "kinetic_energy_and_motion": "N 92%; stretches Zr–N"}, {"frequency_cm-1": 398, "symmetry": "T1", "allowed_in": "neither Raman nor infrared", "gruneisen_parameter": 1.15, "slope_cm-1_per_GPa": 2.4, "kinetic_energy_and_motion": "N 97%; stretches Zr–N"}, {"frequency_cm-1": 478, "symmetry": "T1", "allowed_in": "neither Raman nor infrared", "gruneisen_parameter": 1.07, "slope_cm-1_per_GPa": 2.6, "kinetic_energy_and_motion": "N 99%; stretches Zr–N"}, {"frequency_cm-1": 494, "symmetry": "T2", "allowed_in": "Raman and infrared", "gruneisen_parameter": 1.33, "slope_cm-1_per_GPa": 3.4, "kinetic_energy_and_motion": "N 93%"}, {"frequency_cm-1": 572, "symmetry": "A2", "allowed_in": "neither Raman nor infrared", "gruneisen_parameter": 0.77, "slope_cm-1_per_GPa": 2.3, "kinetic_energy_and_motion": "N 99%; stretches Zr–N"}, {"frequency_cm-1": 591, "symmetry": "E", "allowed_in": "Raman", "gruneisen_parameter": 1.44, "slope_cm-1_per_GPa": 4.4, "kinetic_energy_and_motion": "N 99%; stretches Zr–N"}, {"frequency_cm-1": 654, "symmetry": "T1", "allowed_in": "neither Raman nor infrared", "gruneisen_parameter": 0.83, "slope_cm-1_per_GPa": 2.8, "kinetic_energy_and_motion": "N 100%; stretches Zr–N"}, {"frequency_cm-1": 676, "symmetry": "E", "allowed_in": "Raman", "gruneisen_parameter": 0.53, "slope_cm-1_per_GPa": 1.8, "kinetic_energy_and_motion": "N 100%; stretches Zr–N"}], "bulk_modulus_GPa": 194}, "measured": ["Measured: bulk modulus 213 GPa (equation of state).", "Measured: bulk modulus 224 GPa (cubic).", "Measured: bulk modulus 219 GPa (cubic (c-Zr3N4))."], "ground_state": {"method": "r²SCAN", "program": "dft", "energy_above_hull_meV_per_atom": 61, "magnetic_order": "none"}, "notes_on_the_results": {"notes": ["The line at 292 cm⁻¹ moves too unevenly on the two sides to have a single slope. Squeezing and stretching give Grüneisen parameters of 2.47 and 0.88. Any other figure for such a line is the mean of the two sides', and counts as no value.", "A separate calculation of its harmonic spectrum, by frozen waves, found no imaginary mode at its own wavevectors.", "The remaining notes are on the crystal's structure and ground state.", "The crystal lies 61 meV per atom above another structure of this formula, one from the Materials Project in space group Pnma.", "At its size, the gap in r²SCAN is typically 20 to 40% too narrow, by our tests, and can be under half the real one."]}, "run_times": {"this_property": ["r²SCAN relaxation in a fixed cell, 3 runs (14 atoms, 7×7×7 k-mesh): from 4 s (1 step) to 9 s (3 steps) on 16 vCPUs (AMD EPYC), summing to 22 s.", "r²SCAN DFPT Γ-point phonons with their ground state, 3 runs (14 atoms, 6×6×6 k-mesh): 30 to 35 s each on 16 vCPUs, summing to 96 s.", "Together these used 31 vCPU-minutes."]}}